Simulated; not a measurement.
{"formula": "NpAl3", "space_group": "Pm-3m", "property": "plasma frequency and Fermi velocity", "method": {"name": "r²SCAN", "program": "The DFT code and BoltzTraP2 26.3.1", "known_error": "In our tests on 28 metals, its plasma frequencies missed the measured ones by 13% in the median and were mostly too high, most of all in the magnets Fe and FeSn, at 1.7 and 2.6 times the measured."}, "notes": ["BoltzTraP2 interpolated the bands from 828 irreducible k-points. The sums over the Fermi surface are at 300 K, without spin–orbit coupling, averaged over magnetic domains. The plasma frequency is Drude's, unscreened. All electrons are taken to have one mean free path λ, which isn't calculated. Correlations that make electrons heavier are left out.", "In reality an actinide's 5f bands are much changed by spin–orbit coupling and by correlation, which are left out, so these figures are only a rough guide wherever those bands reach the Fermi level.", "These are the figures of the magnetic order that is given, and can change much with that order.", "The remaining notes are on the crystal's structure and ground state.", "A real form can lie above another if it is made at high pressure or temperature. DFT can also misrank two forms, as r²SCAN puts rutile above anatase, and hcp Co above bcc.", "A partly filled 5f shell has several states in r²SCAN, and a calculation can end in one that is up to 0.1 eV per atom above the lowest, with another gap and another ranking of the magnetic orders. In our tests, r²SCAN's volumes for metals with moments on uranium, plutonium or americium ran from 6% too small to 15% too large.", "The ground state's moments on neptunium are the spins alone, without the orbital moments that spin–orbit coupling brings. The real moments on neptunium, and their order, may be quite different, and in many such metals they vanish.", "DFT can miss strong correlation in the 5f bands of neptunium, so the real states at the Fermi level may be quite different.", "r²SCAN can give a metal moments that are too large, or that the real one lacks, and can choose the wrong order."], "caution": "The crystal's structure or ground state is in some doubt; see the notes after the results.", "values": {"plasma_frequency_eV": 3.63, "rms_fermi_velocity_1e5_m_per_s": 4.49, "resistivity_times_mean_free_path_1e-16_ohm_m2": 17.7}, "structure": {"cell": {"a": 4.267}, "sites": [["Np", "1a", 0, 0, 0], ["Al", "3c", 0, 0.5, 0.5]], "relaxed_in": "r²SCAN", "starting_structure": "a calculated one from the Materials Project"}, "ground_state": {"method": "r²SCAN", "program": "dft", "energy_above_hull_meV_per_atom": 30, "magnetic_order": "antiferromagnetic"}, "notes_on_the_results": {"notes": ["On their own k-mesh, these sums have 0.49 states per eV and atom at the Fermi level.", "The remaining notes are on the crystal's structure and ground state.", "The crystal lies 30 meV per atom above another structure of this formula, one from the Materials Project in space group P6_3/mmc.", "In its magnetic order, a distortion strains the crystal by up to 0.6%, which is averaged out in the structure that is given."]}, "run_times": {"this_property": ["r²SCAN single point with band energies, 7 runs (8 atoms, 512 k-points, spin-polarised): from 18 s (bands at 60 k-points) to 33 s (bands at 320 k-points) on 16 vCPUs (AMD EPYC), summing to 3.3 min.", "BoltzTraP2, band interpolation and Boltzmann transport, 4 runs (8 atoms, 12 bands): from 5 s (60 irreducible k-points) to 10 s (828 irreducible k-points) on 4 vCPUs (AMD EPYC), summing to 28 s.", "Together these used 55 vCPU-minutes."]}}